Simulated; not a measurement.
{"formula": "Ba8In8O19", "space_group": "Cm", "property": "point defect", "of": {"defect": "interstitial H"}, "method": {"name": "HSE06 supercell at one k-point, with the atoms held where r²SCAN left them after a search in PBEsol, and corrected for its size", "program": "VASP 6.6.1, with our DFT code for the band gap and the permittivities, and pydefect 0.10.1 for the correction", "known_error": "Hydrogen's levels were 0.09 eV from measured ones on average in eight semiconductors."}, "notes": ["Charges from +1 to −1 were calculated, in a supercell of 105 atoms whose images lie 12.3 Å apart. There, at one mean-value k-point, away from Γ, VASP relaxed twelve defect structures with PBEsol, and then, with r²SCAN, the best at each charge that the defect held. A relaxation stops, often at its first step in the second functional, once it is predicted to gain under 4 meV more in the first or 8 meV in the second, and that gain is counted. One that runs out of steps may have up to 50 meV left. The size correction (after Kumagai and Oba) uses a static permittivity of 13.6 to 19.7 by axis.", "Only its likeliest places were calculated, so a lower one may have been missed. Only the nearest neighbours are listed, so longer bonds may be left out.", "The remaining notes are on the crystal's structure and ground state.", "The gap of an oxide of Zn, Cd, In or tetravalent Sn in r²SCAN is often half the real one."], "caution": "Some of these results are doubtful; see the notes after them.", "values": {"host_band_gap_eV": 2.51, "stable_charges": [1, -1], "transition_levels": [{"charges": "+1/-1", "above_valence_band_eV": 1.98, "below_conduction_band_eV": 0.53}]}, "structure": {"cell": {"a": 8.632, "b": 16.593, "c": 8.498, "beta": 91.66}, "sites": [["Ba", "4b", 0, 0.1372, 0], ["Ba", "4b", -0.0008, 0.36, 0.5024], ["Ba", "4b", 0.0183, 0.3614, 0.9884], ["Ba", "4b", 0.0235, 0.1454, 0.4871], ["In", "2a", 0.2398, 0, 0.7801], ["In", "2a", 0.3007, 0, 0.2261], ["In", "2a", 0.7503, 0, 0.3308], ["In", "2a", 0.8013, 0, 0.6852], ["In", "4b", 0.2585, 0.2526, 0.2419], ["In", "4b", 0.2576, 0.2527, 0.7441], ["O", "2a", 0.0053, 0, 0.8278], ["O", "2a", 0.365, 0, 0.9926], ["O", "2a", 0.5077, 0, 0.3554], ["O", "4b", 0.0074, 0.2412, 0.7469], ["O", "4b", 0.008, 0.2595, 0.2471], ["O", "4b", 0.2162, 0.1133, 0.2605], ["O", "4b", 0.2198, 0.3883, 0.7602], ["O", "4b", 0.2604, 0.2583, 0.4926], ["O", "4b", 0.2619, 0.243, 0.9933], ["O", "4b", 0.275, 0.1144, 0.702], ["O", "4b", 0.2832, 0.39, 0.2181]], "relaxed_in": "r²SCAN", "starting_structure": "a calculated one from the Materials Project"}, "ground_state": {"method": "r²SCAN", "program": "our DFT code", "energy_above_hull_meV_per_atom": 15, "magnetic_order": "none"}, "notes_on_the_results": {"notes": ["VASP then ran HSE06 on four of the defect's structures and on the perfect cell, with the atoms held. Those are the states that were stable in r²SCAN or might become so, and the hybrid hasn't tested any other charge. The valence-band top is the perfect cell's highest level, moved by r²SCAN's step from its k-point to the true top, and the gap of 2.5 eV is HSE06's by our DFT code.", "As the Fermi level rises through the gap, the defect's charge goes from +1 to −1. (+1/−1) lies 1.98 eV above the valence-band top and 0.53 eV below the conduction-band bottom. It takes more than one electron at once (negative U), and there the charge 0 lies 0.50 eV higher by a hydrogen-like estimate.", "Counting from the valence-band top, the study from r²SCAN's energies, in the same gap, has (+1/−1) at 1.82 eV.", "At a charge of +1, it has 1 O at 0.98 Å, and one O atom has moved 0.8 Å towards it. At a charge of −1, it has 1 In at 1.97 Å.", "HSE06 often makes so wide a gap too narrow, by a few tenths of an eV or, in the widest, by over 2 eV, so levels may lie further from one edge or both than is given, and one just inside the true gap may be missed."]}, "run_times": {"this_property": ["Our DFT code, r²SCAN single point (35 atoms, 16 k-points): 36 s on 4 vCPUs (AMD EPYC).", "Our DFT code, HSE06 single point with band energies (35 atoms, 3×3×3 k-mesh, bands at 3 k-points): 5.3 min on 32 vCPUs (AMD EPYC).", "Our DFT code, r²SCAN single point with band energies (35 atoms, 32 k-points, bands at 4 k-points): 23 s on 16 vCPUs (AMD EPYC).", "Our DFT code, r²SCAN DFPT Γ-point phonons, permittivity and Born charges with their ground state (35 atoms, 32 k-points, further k-points of its own for the field's response): 4.5 min on 16 vCPUs (AMD EPYC).", "pydefect, finite-size charge corrections, 23 runs: 2 to 7 s each on 4 vCPUs (AMD EPYC), summing to 78 s.", "Its runs, timed or not, include those on the perfect crystal, and the semilocal search for the defect's structures."]}}